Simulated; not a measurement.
{"formula": "SrCa2WN4", "space_group": "Pmn2_1", "property": "refractive index and optical absorption", "method": {"name": "r²SCAN by independent particles, moved to HSE06's gap, without excitons, local fields, phonons or spin–orbit coupling", "program": "dft", "known_error": "In our tests on 54 crystals with direct gaps over 1.2 eV, it missed the refractive index measured below the gap by 3% on average, while Abbe numbers were about a quarter too high, and absorption near the edge was often only half the measured."}, "notes": ["If p, d or f levels of W form a band edge, spin–orbit coupling mixes them, which can brighten a weak or forbidden transition, though not one that parity forbids, and can shrink the spread between polarisations.", "The onsets share the error of HSE06's gap. In our tests on 150 semiconductors to which it gave 1 to 4 eV, HSE06 missed the measured gap by 0.3 eV on average, and was up to about 1 eV too narrow in ionic ones.", "Coordinates of k are in the reciprocal axes of the conventional cell.", "The remaining notes are on the crystal's structure and ground state.", "The gap in r²SCAN is typically 20 to 30% too narrow, by our tests."], "caution": "The crystal's structure or ground state is in some doubt; see the notes after the results.", "structure": {"cell": {"a": 7.8, "b": 6.479, "c": 5.544}, "sites": [["Sr", "2a", 0, 0.1552, 0], ["Ca", "4b", 0.245, 0.3265, 0.4922], ["W", "2a", 0, 0.8149, 0.4651], ["N", "2a", 0, 0.1023, 0.5287], ["N", "2a", 0, 0.7974, 0.1324], ["N", "4b", 0.2031, 0.6826, 0.5658]], "relaxed_in": "r²SCAN", "starting_structure": "a calculated one from the Alexandria database"}, "values": {"refractive_index_at_long_wavelengths": 2.21, "electronic_permittivity": 4.87, "refractive_index_at_589_nm": 2.3, "refractive_index_at_589_nm_by_polarisation": {"along a": 2.3, "along b": 2.31, "along c": 2.28}, "birefringence_at_long_wavelengths": 0.021, "birefringence_at_589_nm": 0.027, "abbe_number": 18, "onset_of_direct_absorption_at_1_per_μm_eV": 3.86, "onset_above_band_gap_eV": 0.13, "onset_of_direct_absorption_at_10_per_μm_eV": 4.28, "direct_absorption_at_589_nm_per_μm": 0, "efficiency_of_an_ideal_solar_cell_0.5_μm_thick_by_direct_absorption_percent": 0.2}, "ground_state": {"method": "r²SCAN", "program": "dft", "energy_above_hull_meV_per_atom": 18, "magnetic_order": "none"}, "notes_on_the_results": {"notes": ["Every transition is moved up by 0.65 eV, which makes the least direct gap 3.76 eV, as in HSE06. The band gap in HSE06 is 3.74 eV, and without phonons nothing is absorbed between the two.", "The transition across r²SCAN's least direct gap, at a point near k = (0, 0.13, 0), is weak: its Kane energy 2|p|²/m is 0.12 eV, as a mean over polarisations (0.00 along a, 0.12 along b and 0.24 along c). The first transition at that point whose mean Kane energy is 1 eV or more lies 1.15 eV higher.", "Some polarisation reaches 1 per μm at 3.83 eV, and at 4.05 eV all of them do, a spread of 0.22 eV. By axis, it is first reached at 3.83 eV along a, 4.05 eV along b and 3.89 eV along c.", "Up to 11 eV, the mean ε₂, smoothed by 0.1 eV, has peaks of 8.4 at 5.4 eV and 6.8 at 7.6 eV.", "The remaining notes are on the crystal's structure and ground state.", "The crystal lies 18 meV per atom above another structure of this formula, a measured one (COD 7222546) in space group Pbca."]}, "run_times": {"this_property": ["HSE06 single point with band energies (16 atoms, 24 k-points, bands at 6 k-points): 18 s on 16 vCPUs (AMD EPYC).", "r²SCAN single point with independent-particle optics (16 atoms, 72 k-points, 36-point k-mesh for the optics, 161 bands, k·p interpolation between the k-points): 90 s on 4 vCPUs (AMD EPYC).", "r²SCAN single point with independent-particle optics (16 atoms, 72 k-points, 1 k-point for the optics, 68 empty bands): 45 s on 4 vCPUs (AMD EPYC).", "Together these used 14 vCPU-minutes."]}}